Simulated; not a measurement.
{"formula": "TiNbCr", "space_group": "Imma", "property": "relaxed structure and formation energy", "method": {"name": "r²SCAN", "program": "dft", "known_error": "On magnetic metals in our tests, it missed measured formation enthalpies by 0.08 eV per atom and volumes by 2% on average. Its competing phases and elements may have used any of our builds. Put on one zero, their energies agreed within 0.13 meV per atom in nine of ten, but about one magnetic run in fifty ended in another state."}, "notes": ["A learned potential took the relaxation's first steps, and DFT finished it. No distortion of lower symmetry was looked for, except any that an order of spins or orbitals brings, so the crystal may be unstable against one.", "The hull is built from a list of measured and predicted phases of these elements, in the same method. Most of those were relaxed by a learned potential and then loosely by DFT, which in a few left the potential's cell as it was.", "In our tests the cohesive energies of 22 transition metals missed by 0.4 eV per atom on average, and a compound carries its elements' errors in proportion.", "The states at the Fermi level are averaged over about 0.1 eV.", "The formation energy is relative to ω-Ti (lower in r²SCAN than its usual form), bcc Nb and antiferromagnetic bcc Cr.", "Our list of phases has no other structure of this formula, so none was compared.", "r²SCAN puts the magnetic metals Cr, Fe and Co too low in energy beside many of their compounds, so one that has been made can seem unstable, most of all where that element is among its competing phases. In our tests, the formation energies of CoSb, Co₂P, Zr₂Co, HfCo₂, FeGe, FeSi and Cr₃Si lay about 0.1 to 0.2 eV per atom above measured ones, but those of Pt's alloys with Cr or Fe (CrPt₃, FePt, FePt₃ and Fe₃Pt) lay about as far below.", "r²SCAN can give a metal moments that are too large, or that the real one lacks, and can choose the wrong order."], "values": {"formation_energy_eV_per_atom": 0.204, "energy_above_hull_meV_per_atom": 204, "cohesive_energy_eV_per_atom": 4.66, "band_gap_eV": 0.0, "states_at_fermi_level_per_eV_per_atom": 0.98, "unenhanced_sommerfeld_coefficient_mJ_per_K2_per_mol_of_atoms": 2.3, "density_g_per_cm3": 6.49, "volume_Å3_per_atom": 16.43, "magnetic_order": "antiferromagnetic", "kind_of_order_is_decided_in_this_method": true, "net_moment_μB_per_formula_unit": 0.0, "dimensions_of_bonding": 3, "is_polar": false, "nearest_neighbours_Å": {"Cr–Cr": 2.54, "Nb–Cr": 2.59, "Ti–Cr": 2.98}, "neighbours": {"Ti": "6 Cr (2 at 2.98 and 4 at 3.10 Å), 6 Nb (4 at 3.01 and 2 at 3.05 Å) and 4 Ti (2 at 3.15 and 2 at 3.20 Å)", "Nb": "4 Cr at 2.59 Å, 2 Nb at 2.67 Å and 6 Ti (4 at 3.01 and 2 at 3.05 Å) [icosahedron]", "Cr": "2 Cr at 2.54 Å, 4 Nb at 2.59 Å and 6 Ti (2 at 2.98 and 4 at 3.10 Å) [icosahedron]"}, "lowest_mixture_of_other_formulas": [{"formula": "Cr", "share_of_atoms": 0.333}, {"formula": "Nb", "share_of_atoms": 0.333}, {"formula": "Ti", "share_of_atoms": 0.333}], "energy_above_that_mixture_meV_per_atom": 204}, "structure": {"cell": {"a": 5.089, "b": 5.344, "c": 7.25}, "sites": [["Ti", "4e", 0, 0.25, 0.6214], ["Nb", "4a", 0, 0, 0], ["Cr", "4c", 0.25, 0.25, 0.25]], "relaxed_in": "r²SCAN", "before_relaxation": {"source": "a guess, made by putting other elements into a structure that a learned potential had relaxed, and scaling its cell", "space_group": "Imma", "cell": {"a": 5.085, "b": 5.203, "c": 7.221}, "sites": [["Ti", "4e", 0, 0.25, 0.6247], ["Nb", "4a", 0, 0, 0], ["Cr", "4c", 0.25, 0.25, 0.25]]}}, "run_times": {"relaxation_and_ground_state": ["The learned potential PET-OMat, first guess at the structure, which DFT may not use (6 atoms): 9 s on 4 vCPUs (AMD EPYC).", "r²SCAN single point, 17 runs: from 8 s (6 atoms, 384 k-points, light settings) to 43 s (12 atoms, 192 k-points, spin-polarised, light settings) on 4 vCPUs (AMD EPYC), summing to 5.2 min.", "r²SCAN single point, 15 runs (spin-polarised): from 11 s (12 atoms, 192 k-points, light settings) to 34 s (24 atoms, 96 k-points, light settings) on 16 vCPUs (AMD EPYC), summing to 5.3 min.", "r²SCAN relaxation (6 atoms, 432 k-points, 5 steps): 20 s on 4 vCPUs (AMD EPYC).", "r²SCAN relaxation, 9 runs: from 11 s (6 atoms, 10×10×10 k-mesh, 4 steps) to 28 s (12 atoms, 200 k-points, spin-polarised, 7 steps) on 16 vCPUs (AMD EPYC), summing to 2.9 min.", "r²SCAN single point, 3 runs (spin-polarised, light settings): from 27 s (6 atoms, 288 k-points) to 5.6 min (12 atoms, 192 k-points) on 4 vCPUs (AMD EPYC), summing to 6.6 min.", "r²SCAN single point with band energies (12 atoms, 504 k-points, bands at 212 k-points, spin-polarised): 34 s on 16 vCPUs (AMD EPYC).", "Together these used 3.1 vCPU-hours."]}}